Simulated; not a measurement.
{"formula": "C7H6OS", "space_group": "P-1", "property": "relaxed structure and formation energy", "method": {"name": "r²SCAN+rVV10", "program": "dft", "known_error": "On molecular and organic crystals with hydrogen in our tests, none with a Hubbard U, it put 14 formation energies 0.1 eV per atom below their measured enthalpies, and made volumes 5% too small, on average. Its competing phases and elements may have used any of our builds. Put on one zero, their energies agreed within 0.13 meV per atom in nine of ten, but about one magnetic run in fifty ended in another state."}, "notes": ["The hull is built from a list of measured and predicted phases of these elements, in the same method. Most of those were relaxed by a learned potential and then loosely by DFT, which in a few left the potential's cell as it was.", "The formation energy leaves out zero-point energy, which matters with so much hydrogen.", "The cohesive energy is relative to free atoms, and not to free molecules.", "An organic compound can lie far above the hull and still keep, since its bonds change only over high barriers.", "The groups are judged by their atoms' distances, and leave out bonds to metals.", "A label such as C1 counts that element's sites, in the structure's order.", "The formation energy is relative to graphite, H₂ molecules, O₂ molecules and orthorhombic S₈.", "Our list of phases has no other structure of this formula, so none was compared.", "In a crystal of molecules, the gap in r²SCAN+rVV10 was typically 35 to 45% narrower than by G₀W₀ in our tests."], "values": {"formation_energy_eV_per_atom": -0.108, "energy_above_hull_meV_per_atom": 191, "cohesive_energy_eV_per_atom": 5.04, "band_gap_eV": 3.23, "gap_is_direct": false, "least_direct_gap_eV": 3.27, "density_g_per_cm3": 1.56, "volume_Å3_per_atom": 9.84, "magnetic_order": "none", "covalent_groups_of_non_metals_per_formula_unit": {"C7H6OS": 1}, "dimensions_of_bonding": 0, "is_polar": false, "nearest_neighbours_Å": {"C–H": 1.08, "C–O": 1.22, "C–C": 1.38, "C–S": 1.71}, "neighbours": {"C1 and C2": "1 O at 1.22 to 1.23 Å and 2 C at 1.44 to 1.53 Å", "C3 and C4": "2 C at 1.38 to 1.45 Å (112° apart) and 1 S at 1.71 Å", "C5 and C8": "1 H at 1.08 Å, 1 C at 1.38 Å and 1 S at 1.72 Å (C–C–S 113°)", "C6, C7, C12 and C14": "2 H at 1.09 Å (106 to 107° apart) and 2 C at 1.50 to 1.54 Å (C–C–C 103 to 107°)", "C9 and C10": "3 C at 1.38 to 1.50 Å", "C11 and C13": "1 H at 1.08 Å and 2 C at 1.38 to 1.41 Å (C–C–C 111 to 112°)", "H1, H2, H3, H4, H5, H6, H7, H8, H9, H10, H11 and H12": "1 C at 1.08 to 1.09 Å", "O1 and O2": "1 C at 1.22 to 1.23 Å", "S1 and S2": "2 C at 1.71 to 1.72 Å (90 to 91° apart)"}, "lowest_mixture_of_other_formulas": [{"formula": "C", "share_of_atoms": 0.4}, {"formula": "CH4", "space_group": "I-43m", "share_of_atoms": 0.333, "formation_energy_eV_per_atom": -0.258, "structure_is_from": "the Materials Project"}, {"formula": "H2O", "space_group": "R-3", "share_of_atoms": 0.2, "formation_energy_eV_per_atom": -1.067, "structure_is_from": "the Materials Project"}, {"formula": "S", "share_of_atoms": 0.067}], "energy_above_that_mixture_meV_per_atom": 191}, "structure": {"cell": {"a": 6.597, "b": 7.314, "c": 13.068, "alpha": 82.86, "beta": 85.82, "gamma": 70.69}, "sites": [["C", "2i", 0.0287, 0.0673, 0.1617], ["C", "2i", 0.0682, 0.3864, 0.357], ["C", "2i", 0.1145, 0.4572, 0.2524], ["C", "2i", 0.1324, 0.9585, 0.2542], ["C", "2i", 0.1959, 0.5907, 0.0794], ["C", "2i", 0.2096, 0.0738, 0.0828], ["C", "2i", 0.286, 0.2874, 0.4059], ["C", "2i", 0.3115, 0.7705, 0.4085], ["C", "2i", 0.3325, 0.4113, 0.2313], ["C", "2i", 0.3537, 0.8952, 0.2412], ["C", "2i", 0.3799, 0.4874, 0.1313], ["C", "2i", 0.4229, 0.9565, 0.1345], ["C", "2i", 0.458, 0.7872, 0.3304], ["C", "2i", 0.4596, 0.2955, 0.3215], ["H", "2i", 0.1869, 0.0152, 0.013], ["H", "2i", 0.1828, 0.6684, 0.0026], ["H", "2i", 0.1974, 0.2264, 0.0611], ["H", "2i", 0.2979, 0.1391, 0.4382], ["H", "2i", 0.2884, 0.3679, 0.4707], ["H", "2i", 0.3405, 0.696, 0.4853], ["H", "2i", 0.3702, 0.2794, 0.6615], ["H", "2i", 0.4274, 0.6363, 0.6569], ["H", "2i", 0.4428, 0.8495, 0.698], ["H", "2i", 0.4595, 0.5312, 0.9006], ["H", "2i", 0.4686, 0.9585, 0.8644], ["H", "2i", 0.5107, 0.8291, 0.0945], ["O", "2i", 0.1068, 0.5961, 0.5996], ["O", "2i", 0.1636, 0.8585, 0.8543], ["S", "2i", 0.0492, 0.8846, 0.375], ["S", "2i", 0.0346, 0.4059, 0.849]], "relaxed_in": "r²SCAN+rVV10", "before_relaxation": {"source": "a measured one from the Crystallography Open Database", "space_group": "P-1", "cell": {"a": 6.613, "b": 7.489, "c": 13.321, "alpha": 83.25, "beta": 86.1, "gamma": 71.36}, "sites": [["C", "2i", 0.0261, 0.0725, 0.1604], ["C", "2i", 0.0581, 0.4015, 0.3544], ["C", "2i", 0.1113, 0.4662, 0.2517], ["C", "2i", 0.1224, 0.9668, 0.2538], ["C", "2i", 0.1994, 0.5881, 0.0819], ["C", "2i", 0.2119, 0.0727, 0.0865], ["C", "2i", 0.2725, 0.2999, 0.4031], ["C", "2i", 0.2847, 0.7869, 0.408], ["C", "2i", 0.3269, 0.4181, 0.2325], ["C", "2i", 0.3402, 0.9024, 0.2449], ["C", "2i", 0.3795, 0.4873, 0.1343], ["C", "2i", 0.4198, 0.9568, 0.1409], ["C", "2i", 0.4345, 0.798, 0.3346], ["C", "2i", 0.4491, 0.3065, 0.3221], ["H", "2i", 0.1996, 0.0146, 0.0251], ["H", "2i", 0.2031, 0.6465, 0.0148], ["H", "2i", 0.2123, 0.204, 0.0661], ["H", "2i", 0.2831, 0.167, 0.4267], ["H", "2i", 0.2872, 0.3637, 0.4619], ["H", "2i", 0.3186, 0.7218, 0.4734], ["H", "2i", 0.416, 0.2574, 0.6574], ["H", "2i", 0.4547, 0.6295, 0.6553], ["H", "2i", 0.4655, 0.8226, 0.6936], ["H", "2i", 0.4787, 0.5332, 0.8922], ["H", "2i", 0.4851, 0.9655, 0.8558], ["H", "2i", 0.4976, 0.8432, 0.1063], ["O", "2i", 0.1186, 0.5762, 0.6054], ["O", "2i", 0.1635, 0.8542, 0.8576], ["S", "2i", 0.0267, 0.903, 0.3708], ["S", "2i", 0.0328, 0.4025, 0.8498]]}}, "measured": ["Measured at 92 K: a = 6.613 Å, b = 7.489 Å, c = 13.321 Å, α = 83.25°, β = 86.10° and γ = 71.36° (Hanton et al., Acta Crystallographica E, 2012; COD 2233643). The relaxed volume is 4.9% smaller. In the measured cell, the relaxed fractional coordinates put every atom but H within 0.19 Å of its measured place, and every H within 0.30 Å. A measured place of H is often rough, above all where it was found with X-rays, which hardly see H and put it too near the atom that it is bonded to."], "notes_on_the_results": {"notes": ["DFT reaches this structure both by itself and after a learned potential has taken the relaxation's first steps. No distortion of lower symmetry was looked for, except any that an order of spins or orbitals brings, so the crystal may be unstable against one.", "The strongest bonds, judged by their lengths, form separate C₇H₆OS groups, and the shortest contact between those is H–H at 2.21 Å. Between atoms other than H it is C–O at 3.09 Å.", "No moments survive from a start with parallel spins.", "The band gap is indirect, from a point near k = (0.35, 0.45, −0.32) to the zone-boundary point k = (0, 0, 0.5). The least direct gap lies at a point near k = (0.33, 0.38, 0.56). Here k is in the reciprocal axes of the conventional cell."]}, "run_times": {"relaxation_and_ground_state": ["The learned potential PET-MAD, first guess at the structure, which DFT may not use (60 atoms): 50 s on 4 vCPUs (AMD EPYC).", "r²SCAN+rVV10 single point, 2 runs (60 atoms, 18 k-points, spin-polarised): 12 to 13 s each on 16 vCPUs (Intel Xeon).", "r²SCAN+rVV10 relaxation, 4 runs (60 atoms): from 13 s (18 k-points, 2 steps) to 38 s (18 k-points, 15 steps) on 16 vCPUs (Intel Xeon), summing to 1.8 min.", "r²SCAN+rVV10 single point with band energies, 3 runs (60 atoms, 18 k-points): from 18 s (bands at 30 k-points) to 34 s (bands at 88 k-points) on 16 vCPUs (Intel Xeon), summing to 71 s.", "Together these used 57 vCPU-minutes."]}}